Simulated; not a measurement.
{"formula": "MnRhO4", "space_group": "I4_1md", "property": "plasma frequency and Fermi velocity", "method": {"name": "r²SCAN+U (U = 1.7 eV on Mn)", "program": "The DFT code and BoltzTraP2 26.3.1", "known_error": "In our tests on 28 metals, its plasma frequencies missed the measured ones by 13% in the median and were mostly too high, most of all in the magnets Fe and FeSn, at 1.7 and 2.6 times the measured."}, "notes": ["BoltzTraP2 interpolated the bands from 405 irreducible k-points. The sums over the Fermi surface are at 300 K, without spin–orbit coupling. The plasma frequency is Drude's, unscreened. All electrons are taken to have one mean free path λ, which isn't calculated. Correlations that make electrons heavier are left out.", "These figures depend on the U, and this method can leave a real Mott insulator metallic.", "These are the figures of the magnetic order that is given, and can change much with that order.", "The remaining notes are on the crystal's structure and ground state.", "r²SCAN+U can choose the wrong magnetic order, or give one to a crystal that really has none."], "caution": "The crystal's structure or ground state is in some doubt; see the notes after the results.", "values": {"plasma_frequency_eV": 1.17, "rms_fermi_velocity_1e5_m_per_s": 2.09, "resistivity_times_mean_free_path_1e-16_ohm_m2": 79.7, "lowest_plasma_frequency_eV": 0.92, "highest_plasma_frequency_eV": 1.28, "resistivity_times_mean_free_path_along_best_axis_1e-16_ohm_m2": 69.1, "resistivity_times_mean_free_path_along_worst_axis_1e-16_ohm_m2": 115, "spin_polarisation_of_current_percent": 100}, "structure": {"cell": {"a": 6.297, "c": 5.968}, "sites": [["Mn", "4a", 0, 0, 0], ["Rh", "4a", 0, 0, 0.5006], ["O", "8b", 0, 0.196, 0.2401], ["O", "8b", 0, 0.1943, 0.7579]], "relaxed_in": "r²SCAN+U (U = 1.7 eV on Mn)", "starting_structure": "a calculated one from the Alexandria database"}, "ground_state": {"method": "r²SCAN+U", "program": "dft", "energy_above_hull_meV_per_atom": 22, "magnetic_order": "ferrimagnetic"}, "notes_on_the_results": {"notes": ["The plasma frequency is 1.28 eV in the ab plane and 0.92 along c, with a root mean square of 1.17.", "The resistivity times λ is 69.1 × 10⁻¹⁶ Ω m² in the ab plane and 115 along c, with a harmonic mean of 79.7.", "The mean plasma frequency is 1.17 eV for the majority spin and 0.01 eV for the minority spin, which add in squares. In these sums the two spins have 0.12 and 0.00 states per eV and atom. With one relaxation time, the current's spin polarisation is 100%, in favour of the majority spin.", "The remaining notes are on the crystal's structure and ground state.", "The crystal comes out as a metal with its U, which suits insulators: a U favours moments, and an order of charges or orbitals that would open a gap can be missed.", "The ground state leaves out spin–orbit coupling, which is strong on Rh, and can change or remove the moments, and with them the order and any gap."]}, "run_times": {"this_property": ["r²SCAN+U single point with band energies, 5 runs (12 atoms, 9×9×9 k-mesh, spin-polarised): from 15 s (bands at 75 k-points) to 45 s (bands at 320 k-points) on 16 vCPUs (AMD EPYC), summing to 2.5 min.", "BoltzTraP2, band interpolation and Boltzmann transport, 3 runs (12 atoms, 6 bands): from 5 s (163 irreducible k-points) to 6 s (75 irreducible k-points) on 4 vCPUs (AMD EPYC), summing to 16 s.", "Together these used 42 vCPU-minutes."]}}